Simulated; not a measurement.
{"formula": "MgHfCu2", "space_group": "P4/mmm", "property": "orbital make-up of the electronic states", "method": {"name": "r²SCAN, with Löwdin's projections of the states", "program": "our DFT code", "known_error": "In our tests on 61 crystals, our DFT code and VASP agreed within 0.05 eV on a centre and 1 point on a share nine times in ten, but another choice of orbitals often changes a share by 10 to 60% of itself, and typically moves a centre by 0.1 eV, or by 0.3 for an early metal's d and 0.7 for a metal's p."}, "notes": ["Our DFT code projects the states on free atoms' orbitals, made orthogonal by Löwdin's method, and our own script averages over energy, so counts and shares are approximate.", "A shell's centre is the mean energy of the middle 80% of its filled states, over all its element's atoms, and its marks are the means around their 10% and 90% points. Its count includes its share of the bonds, so a formally empty shell has one too.", "Energies are from the Fermi level, and states are counted down to −12 eV, or −17 for Hf 5d. A shell may have gaps between its marks, so its centre is a mean and needn't be a level. Weight in a distant band can pull a mark far out, and the centre too.", "Densities of states are of both spins, and are converged to about 5%, except beside narrow peaks and in dips. Those at the Fermi level are averaged over about 0.1 eV, so beside a steep edge they take in its tail.", "The rest of the states lies in shells that aren't named, such as most elements' outer s, or in no orbital, as between the atoms. Most metals' empty p shells aren't projected on, so their neighbours' counts and shares take in part of that weight.", "These states are calculated without spin–orbit coupling, which would split Hf 5d."], "caution": "The crystal's structure or ground state is in some doubt; see the notes after the results.", "structure": {"cell": {"a": 3.174, "c": 6.444}, "sites": [["Mg", "1a", 0, 0, 0], ["Hf", "1b", 0, 0, 0.5], ["Cu", "2h", 0.5, 0.5, 0.2568]], "relaxed_in": "r²SCAN", "starting_structure": "a calculated one from the Open Quantum Materials Database"}, "values": {"filled_shells": {"Hf 5d": {"electrons_per_atom": 3.4, "centre_eV": -2.39, "lower_mark_eV": -4.7, "upper_mark_eV": -0.3}, "Cu 3d": {"electrons_per_atom": 9.7, "centre_eV": -3.44, "lower_mark_eV": -4.1, "upper_mark_eV": -2.7}}, "states_at_the_fermi_level_per_eV_per_atom": 0.46, "mean_states_per_eV_per_atom_in_ranges_from_the_fermi_level": {"−1.5 to 0 eV": 0.5, "−0.3 to 0 eV": 0.53, "0 to 0.3 eV": 0.45, "0 to 1.5 eV": 0.5}, "shares_at_the_fermi_level_percent": {"Hf 5d": 52, "Cu 3d": 11, "the rest": 36}, "states_at_the_fermi_level_per_eV_per_atom_of_its_element": {"Hf 5d": 0.96, "Cu 3d": 0.1}}, "ground_state": {"method": "r²SCAN", "program": "our DFT code", "energy_above_hull_meV_per_atom": 65, "magnetic_order": "ferromagnetic", "kind_of_order_is_decided_in_this_method": false}, "notes_on_the_results": {"notes": ["Within 1.5 eV of the Fermi level the density of states, per eV and atom and averaged over about 0.1 eV, is highest (0.58) at +1.40 eV. Within 1.5 eV of the Fermi level it is lowest (0.39) at −1.25 eV.", "The remaining notes are on the crystal's structure and ground state.", "Another structure of this formula, one built by analogy with a form of HfCu₂Zn, in space group Fm-3m, lies 57 meV per atom below the crystal.", "The magnetic order is undecided, since a rougher run with opposed spins, which are slight within the atomic spheres, ended near or below parallel spins and wasn't followed up. DFT often gives a metal weak moments that the real one lacks, so this one's may not be real."]}, "run_times": {"this_property": ["Our DFT code, r²SCAN single point with density of states (4 atoms, 726 k-points, 4,410-point k-mesh for the density of states, spin-polarised): 98 s on 4 vCPUs (Intel Xeon)."]}}